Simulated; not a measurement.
{"formula": "CsH", "space_group": "Fm-3m", "property": "relaxed structure and ground state", "method": {"name": "r²SCAN+rVV10", "program": "dft", "in_general": "The crystal is relaxed with density functional theory in a plane-wave PAW code, using r²SCAN+rVV10, with spin. That is r²SCAN, a meta-GGA functional, with the nonlocal rVV10 term for dispersion forces. DFT starts from a learned potential's guess (PET-MAD or PET-OMat) where that lies near the starting structure, and from the starting structure too where the guess goes far. A few collinear magnetic orders are tried wherever a moment survives, and the relaxation keeps the starting symmetry unless such an order lowers it. All this is at 0 K, for perfectly ordered crystals, without zero-point energy, spin–orbit coupling or a Hubbard U."}, "values": {"volume_Å3_per_atom": 31.04, "density_g_per_cm3": 3.58, "formation_energy_eV_per_atom": -0.294, "cohesive_energy_eV_per_atom": 1.85, "band_gap_eV": 2.55, "least_direct_gap_eV": 2.55, "magnetic_order": "none"}, "structure": {"cell": {"a": 6.285}, "sites": [["Cs", "4a", 0, 0, 0], ["H", "4b", 0.5, 0.5, 0.5]], "relaxed_in": "r²SCAN+rVV10", "starting_structure": "a measured one from the Crystallography Open Database", "before_relaxation": {"space_group": "Fm-3m", "cell": {"a": 6.376}, "sites": [["Cs", "4a", 0, 0, 0], ["H", "4b", 0.5, 0.5, 0.5]]}}, "measured": ["Measured at an unlisted temperature: a = 6.376 Å (Wyckoff, Crystal Structures, volume 1, 1963; COD 9008622). The relaxed volume is 4.2% smaller."], "notes_on_the_results": {"notes": ["Relaxed CsH: space group Fm-3m, 2 atoms in the primitive cell, 31.04 Å³ per atom, 3.58 g/cm³", "Neighbours: Cs has 6 H at 3.14 Å [CsH₆ octahedron]. H has 6 Cs at 3.14 Å.", "Formation energy: −0.294 eV per atom, from bcc Cs (space group Im-3m) and H₂ molecules.", "Magnetism: no moments survive from a start with parallel spins.", "Band gap (r²SCAN+rVV10): 2.55 eV, direct, at L."]}, "run_times": {"this_calculation": ["r²SCAN+rVV10 single point, 2 runs (2 atoms): 4 s (5×5×5 k-mesh, spin-polarised) and 4 s (9×9×9 k-mesh) on 4 vCPUs (AMD EPYC).", "r²SCAN+rVV10 relaxation (2 atoms, 5×5×5 k-mesh, 4 steps): 5 s on 4 vCPUs (AMD EPYC).", "r²SCAN+rVV10 single point with band energies, 3 runs (2 atoms, 5×5×5 k-mesh): from 3 s (bands at 12 k-points) to 4 s (bands at 48 k-points) on 4 vCPUs (AMD EPYC), summing to 10 s.", "Together these used 92 vCPU-seconds."]}}